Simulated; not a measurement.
{"formula": "Ce3Pd3Bi4", "space_group": "I-43d", "property": "sound and Debye temperature", "units": {"longitudinal speed of sound": "km/s", "transverse speed of sound": "km/s", "Debye temperature": "K"}, "notes": ["The starting structure is a calculated one from the Materials Project, with 20 atoms in the primitive cell.", "Each ground state has the lowest of a few collinear magnetic orders, which needn't be the real crystal's.", "A method without structure_from relaxed the crystal itself. Its time sums all of its runs on this crystal, with any search of magnetic orders. A method with structure_from starts from that ground state, whose runs its time leaves out, and so does one with relaxed_again_from, which then relaxes the crystal by its own method. Runs on elements and free atoms, which many crystals share, are mostly left out too. Machines differ, so like runs' times can differ severalfold. K-points are counted before symmetry."], "calculated": {"the local density approximation": [{"method": "LDA, from the elastic constants", "program": "our DFT code", "structure_from": "LDA", "calculation": "Christoffel's equation for sound", "values": {"longitudinal speed of sound": 3.69, "transverse speed of sound": 1.94, "Debye temperature": 225}, "vCPU_hours": 4.5, "longest_run": "Our DFT code, LDA relaxation in a fixed cell for the elastic constants (20 atoms, 8×8×8 k-mesh, 5 steps): 11 min on 16 vCPUs (Intel Xeon)"}], "GGAs": [{"method": "AM05, from the elastic constants", "program": "VASP 6.6.1", "structure_from": "AM05", "calculation": "Christoffel's equation for sound", "values": {"longitudinal speed of sound": 3.57, "transverse speed of sound": 1.9, "Debye temperature": 218}}, {"method": "BLYP, from the elastic constants", "program": "our DFT code", "structure_from": "BLYP", "calculation": "Christoffel's equation for sound", "magnetic_order_of_its_ground_state": "antiferromagnetic, undecided", "values": {"longitudinal speed of sound": 2.97, "transverse speed of sound": 1.48, "Debye temperature": 164}, "vCPU_hours": 179, "longest_run": "Our DFT code, BLYP relaxation in a fixed cell for the elastic constants (20 atoms, 6×6×6 k-mesh, spin-polarised, 5 steps): 2.8 h on 16 vCPUs (Intel Xeon)"}, {"method": "PBE, from the elastic constants", "program": "our DFT code", "structure_from": "PBE", "calculation": "Christoffel's equation for sound", "magnetic_order_of_its_ground_state": "antiferromagnetic, undecided", "values": {"longitudinal speed of sound": 3.34, "transverse speed of sound": 1.77, "Debye temperature": 200}, "vCPU_hours": 268, "longest_run": "Our DFT code, PBE relaxation in a fixed cell for the elastic constants (20 atoms, 7×7×7 k-mesh, spin-polarised, 4 steps): 4.1 h on 16 vCPUs (Intel Xeon)"}, {"method": "PBEsol, from the elastic constants", "program": "our DFT code", "structure_from": "PBEsol", "calculation": "Christoffel's equation for sound", "values": {"longitudinal speed of sound": 3.6, "transverse speed of sound": 1.9, "Debye temperature": 219}, "vCPU_hours": 4.5, "longest_run": "Our DFT code, PBEsol relaxation in a fixed cell for the elastic constants (20 atoms, 8×8×8 k-mesh, 5 steps): 8.7 min on 16 vCPUs (AMD EPYC)"}, {"method": "revPBE, from the elastic constants", "program": "our DFT code", "structure_from": "revPBE", "calculation": "Christoffel's equation for sound", "magnetic_order_of_its_ground_state": "antiferromagnetic", "values": {"longitudinal speed of sound": 3.24, "transverse speed of sound": 1.71, "Debye temperature": 192}, "vCPU_hours": 248, "longest_run": "Our DFT code, revPBE relaxation in a fixed cell for the elastic constants (20 atoms, 8×8×8 k-mesh, spin-polarised, 4 steps): 2.1 h on 32 vCPUs (AMD EPYC)"}, {"method": "RPBE, from the elastic constants", "program": "our DFT code", "structure_from": "RPBE", "calculation": "Christoffel's equation for sound", "magnetic_order_of_its_ground_state": "antiferromagnetic", "values": {"longitudinal speed of sound": 3.2, "transverse speed of sound": 1.68, "Debye temperature": 188}, "vCPU_hours": 183, "longest_run": "Our DFT code, RPBE relaxation in a fixed cell for the elastic constants (20 atoms, 8×8×8 k-mesh, spin-polarised, 4 steps): 86 min on 32 vCPUs (Intel Xeon)"}], "GGAs with dispersion forces": [{"method": "BEEF-vdW, from the elastic constants", "program": "VASP 6.6.1", "structure_from": "BEEF-vdW", "calculation": "Christoffel's equation for sound", "values": {"longitudinal speed of sound": 3.27, "transverse speed of sound": 1.7, "Debye temperature": 190}}, {"method": "optB86b-vdW, from the elastic constants", "program": "VASP 6.6.1", "structure_from": "optB86b-vdW", "calculation": "Christoffel's equation for sound", "values": {"longitudinal speed of sound": 3.53, "transverse speed of sound": 1.85, "Debye temperature": 212}}, {"method": "optB88-vdW, from the elastic constants", "program": "VASP 6.6.1", "structure_from": "optB88-vdW", "calculation": "Christoffel's equation for sound", "values": {"longitudinal speed of sound": 3.44, "transverse speed of sound": 1.78, "Debye temperature": 201}}, {"method": "PBE+D3, from the elastic constants", "program": "our DFT code", "structure_from": "PBE+D3", "calculation": "Christoffel's equation for sound", "values": {"longitudinal speed of sound": 3.57, "transverse speed of sound": 1.89, "Debye temperature": 217}, "vCPU_hours": 3.1, "longest_run": "Our DFT code, PBE+D3 relaxation in a fixed cell for the elastic constants (20 atoms, 8×8×8 k-mesh, 4 steps): 6.6 min on 16 vCPUs (AMD EPYC)"}, {"method": "rev-vdW-DF2, from the elastic constants", "program": "VASP 6.6.1", "structure_from": "rev-vdW-DF2", "calculation": "Christoffel's equation for sound", "values": {"longitudinal speed of sound": 3.51, "transverse speed of sound": 1.84, "Debye temperature": 210}}, {"method": "revPBE+D3, from the elastic constants", "program": "our DFT code", "structure_from": "revPBE+D3", "calculation": "Christoffel's equation for sound", "values": {"longitudinal speed of sound": 3.62, "transverse speed of sound": 1.94, "Debye temperature": 223}, "vCPU_hours": 8.9, "longest_run": "Our DFT code, revPBE+D3 relaxation in a fixed cell for the elastic constants (20 atoms, 8×8×8 k-mesh, 5 steps): 17 min on 16 vCPUs (Intel Xeon)"}, {"method": "rVV10, from the elastic constants", "program": "VASP 6.6.1", "structure_from": "rVV10", "calculation": "Christoffel's equation for sound", "values": {"longitudinal speed of sound": 3.39, "transverse speed of sound": 1.75, "Debye temperature": 196}}, {"method": "vdW-DF-cx, from the elastic constants", "program": "VASP 6.6.1", "structure_from": "vdW-DF-cx", "calculation": "Christoffel's equation for sound", "values": {"longitudinal speed of sound": 3.61, "transverse speed of sound": 1.91, "Debye temperature": 219}}, {"method": "vdW-DF3-opt2, from the elastic constants", "program": "VASP 6.6.1", "structure_from": "vdW-DF3-opt2", "calculation": "Christoffel's equation for sound", "values": {"longitudinal speed of sound": 3.53, "transverse speed of sound": 1.85, "Debye temperature": 211}}], "meta-GGAs": [{"method": "revTPSS, from the elastic constants", "program": "VASP 6.6.1", "structure_from": "revTPSS", "calculation": "Christoffel's equation for sound", "values": {"longitudinal speed of sound": 3.65, "transverse speed of sound": 1.97, "Debye temperature": 226}}, {"method": "r²SCAN+D4, from the elastic constants", "program": "our DFT code", "structure_from": "r²SCAN+D4", "calculation": "Christoffel's equation for sound", "magnetic_order_of_its_ground_state": "antiferromagnetic, undecided", "values": {"longitudinal speed of sound": 3.25, "transverse speed of sound": 1.64, "Debye temperature": 186}, "vCPU_hours": 565, "longest_run": "Our DFT code, r²SCAN+D4 relaxation in a fixed cell for the elastic constants (20 atoms, 6×6×6 k-mesh, spin-polarised, 4 steps): 4.4 h on 16 vCPUs (Intel Xeon)"}, {"method": "r²SCAN+rVV10, from the elastic constants", "program": "our DFT code", "structure_from": "r²SCAN+rVV10", "calculation": "Christoffel's equation for sound", "magnetic_order_of_its_ground_state": "ferrimagnetic, undecided", "caution": "Some of these results are doubtful; see the notes after them.", "values": {"longitudinal speed of sound": 3.27, "transverse speed of sound": 1.65, "Debye temperature": 188}, "vCPU_hours": 379, "longest_run": "Our DFT code, r²SCAN+rVV10 relaxation in a fixed cell for the elastic constants (20 atoms, 6×6×6 k-mesh, spin-polarised, 5 steps): 5.0 h on 16 vCPUs (Intel Xeon)", "notes_on_the_results": {"notes": ["The constants are rough, as the moments change abruptly under strain.", "Its ground state is ferrimagnetic by opposed spins, unequal in size or number, on sites that are all alike in the starting structure."]}}, {"method": "r²SCAN, from the elastic constants", "program": "our DFT code", "structure_from": "r²SCAN", "calculation": "Christoffel's equation for sound", "magnetic_order_of_its_ground_state": "ferrimagnetic, undecided", "caution": "Some of these results are doubtful; see the notes after them.", "values": {"longitudinal speed of sound": 3.19, "transverse speed of sound": 1.57, "Debye temperature": 178}, "vCPU_hours": 378, "longest_run": "Our DFT code, r²SCAN relaxation in a fixed cell for the elastic constants (20 atoms, 6×6×6 k-mesh, spin-polarised, 5 steps): 3.8 h on 16 vCPUs (Intel Xeon)", "notes_on_the_results": {"notes": ["The constants are rough, as a strained cell's electrons converged only loosely.", "Its ground state is ferrimagnetic by opposed spins, unequal in size or number, on sites that are all alike in the starting structure."]}}]}, "without_a_value": [{"methods": ["small strains in HSE06, on HSE06 in our DFT code"], "why": "It ran, and gave no value of this that we count. Its report says: There are no elastic constants in HSE06. It has moments and next to no gap there, and r²SCAN doesn't end in one state on the two k-meshes, so it can't correct for the coarse one."}, {"methods": ["small strains in HSE06, on HSE06+D3 in our DFT code", "small strains in a hybrid, on PBE0 in our DFT code", "small strains in a hybrid, on r²SCANh in our DFT code", "small strains in a hybrid, on r²SCAN0 in our DFT code", "Christoffel's equation for sound, on OFR2 in VASP"], "why": "Our set-up doesn't run it: It has no ground state to start from. The electrons did not reach self-consistency."}, {"methods": ["small strains in a hybrid, on HSEsol in our DFT code", "Christoffel's equation for sound, on r²SCAN in VASP"], "why": "It wasn't run, since the ground state that it starts from stopped without a result."}, {"methods": ["small strains in a hybrid, on B3LYP in our DFT code"], "why": "It gave no result. The electrons did not reach self-consistency."}, {"methods": ["Christoffel's equation for sound, on r²SCAN+D3 in our DFT code"], "why": "It ran, and gave no value of this that we count. Its report says: Sound, from the elastic constants by our DFT code's r²SCAN+D3: not settled. A strained cell lies 0.7 meV per atom higher than it would if its stress were linear in the strain, so the stresses give no reliable elastic constants. That can happen where a strain lets an open shell's orbitals or spins settle into another state, or where the crystal is near an instability."}, {"methods": ["Christoffel's equation for sound, on vdW-DF2 in VASP"], "why": "It ran, and gave no value of this that we count. Its report says: Sound, from the elastic constants by VASP's vdW-DF2: not settled, since a strained cell's calculation failed."}]}